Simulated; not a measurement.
{"formula": "Li3Ca2RuO6", "space_group": "C2/m", "property": "Mössbauer parameters", "of": {"nucleus": "99Ru"}, "method": {"name": "r²SCAN", "program": "dft", "known_error": "In our tests its isomer shifts missed 11 measured ones by 0.06 mm/s on average, of a range of 1.9."}, "notes": ["The parameters are for atoms at rest. Velocities are for the γ ray of 89.4 keV. The coupling is eQVzz, for the excited level's tabulated quadrupole moment Q of +231 mb (Stone, IAEA, INDC(NDS)-0833, 2021).", "The hyperfine field rests on the calculated magnetic order, leaves out its orbital and dipolar parts, which can be as large, and isn't given as a value. In our tests on two oxides, with parallel spins, it was 0.9 and 2.9 times the measured one.", "The isomer shift is against Ru metal, from the density at the nucleus by a straight line that is fitted to the measured shifts of 11 sites. Four of those are complex ions, which we calculated in salts of our own choice. We haven't compared this nucleus's calculated couplings with measured ones.", "The gradients are those of the magnetic state, whose order, uneven filling of the orbitals or slight distortion can give a site a gradient or an asymmetry that the structure's symmetry forbids.", "The gradient at Ru depends on how its open d shell is filled, which spin–orbit coupling, left out here, can change. In our tests on four salts of Fe with nearly degenerate d orbitals, the splittings were mostly 1.6 to 3 times too large.", "The remaining notes are on the crystal's structure and ground state.", "r²SCAN can choose the wrong magnetic order, or give one to a crystal that really has none."], "caution": "The crystal's structure or ground state is in some doubt; see the notes after the results.", "values": {"sites": {"Ru": {"isomer_shift_mm_per_s": 0.03, "quadrupole_coupling_mm_per_s": 0.17, "Vzz_1e21_V_per_m2": 2.15, "asymmetry": 0.48, "Vzz_axis": "at 81° to its shortest bond (to O)", "contact_hyperfine_field_T": null}}}, "structure": {"cell": {"a": 5.482, "b": 9.935, "c": 5.162, "beta": 108.27}, "sites": [["Li", "2a", 0, 0, 0], ["Li", "4g", 0, 0.3759, 0], ["Ca", "4h", 0, 0.1699, 0.5], ["Ru", "2d", 0, 0.5, 0.5], ["O", "4i", 0.2713, 0, 0.7317], ["O", "8j", 0.2115, 0.3593, 0.738]], "relaxed_in": "r²SCAN", "starting_structure": "a calculated one from the Alexandria database"}, "ground_state": {"method": "r²SCAN", "program": "dft", "energy_above_hull_meV_per_atom": 35, "magnetic_order": "antiferromagnetic"}, "notes_on_the_results": {"notes": ["At Ru the calculation gives a contact hyperfine field of size 50.1 T.", "By Löwdin's projections, Ru's d orbitals hold 6.00 electrons, and dxy + dx²−y² − (dxz + dyz)/2 − dz² is +0.01, with z along the axis of Vzz. These counts move charge from anions to cations, so they compare only between sites with like neighbours, and to about 0.03 electron. A positive imbalance makes Vzz more positive, but uneven p orbitals, which aren't counted, often outweigh it.", "The remaining notes are on the crystal's structure and ground state.", "Without a U, the gap in r²SCAN of a compound with moments on an open d shell can be several times too narrow.", "The ground state leaves out spin–orbit coupling, which is strong on Ru, and can change or remove the moments, and with them the order and any gap."]}, "run_times": {"this_property": ["r²SCAN single point with electric field gradients (24 atoms, 144 k-points, spin-polarised): 47 s on 16 vCPUs (Intel Xeon).", "r²SCAN single point (24 atoms, 144 k-points, spin-polarised): 52 s on 16 vCPUs (Intel Xeon).", "Together these used 26 vCPU-minutes."]}}